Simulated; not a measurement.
{"formula": "Ra4IrI4", "space_group": "C2/m", "property": "relaxed structure and formation energy", "method": {"name": "r²SCAN+rVV10", "program": "our DFT code", "known_error": "On compounds with a large volume per atom in our tests, it missed measured formation enthalpies by 0.06 eV per atom and volumes by 1.7% on average."}, "notes": ["The values with spin–orbit coupling rest on a further run, with no atom moved. All the others leave it out. In our tests on six compounds, our DFT code and VASP differed by 0.01 eV per atom on average in the coupling's effect on the formation energy.", "The hull is built from a list of measured and predicted phases of these elements, in the same method. Most of those were relaxed by a learned potential and then loosely by DFT, which in a few left the potential's cell as it was.", "In our tests the cohesive energies of 22 transition metals missed by 0.4 eV per atom on average, and a compound carries its elements' errors in proportion.", "The states at the Fermi level are averaged over about 0.1 eV.", "A label such as Ra1 counts that element's sites, in the structure's order.", "The formation energy is relative to bcc Ra, fcc Ir and solid I₂.", "Our list of phases has no other structure of this formula, so none was compared.", "Nearly all the compounds of Ra from which the hull is built are copies of like elements' compounds, so a missing competing phase is likelier than usual.", "Radium has no stable isotope, so this crystal is radioactive."], "values": {"formation_energy_eV_per_atom": -1.362, "energy_above_hull_meV_per_atom": 53, "cohesive_energy_eV_per_atom": 3.6, "band_gap_eV": 0.0, "states_at_fermi_level_per_eV_per_atom": 0.3, "unenhanced_sommerfeld_coefficient_mJ_per_K2_per_mol_of_atoms": 0.7, "density_g_per_cm3": 6.27, "volume_Å3_per_atom": 47.22, "magnetic_order": "none", "formation_energy_with_spin_orbit_eV_per_atom": -1.339, "band_gap_with_spin_orbit_eV": 0.0, "states_at_fermi_level_with_spin_orbit_per_eV_per_atom": 0.3, "dimensions_of_bonding": 3, "is_polar": false, "nearest_neighbours_Å": {"Ra–Ir": 3.03, "Ra–I": 3.57}, "neighbours": {"Ra1": "1 Ir at 3.03 Å and 5 I (2 at 3.57, 2 at 3.59 and 1 at 3.70 Å)", "Ra2": "2 Ir at 3.25 Å (95° apart) and 4 I (1 at 3.60, 1 at 3.65 and 2 at 3.78 Å)", "Ir": "6 Ra (2 at 3.03 and 4 at 3.25 Å) [octahedron, angles 85 to 95°]", "I1": "5 Ra (2 at 3.59, 1 at 3.65 and 2 at 3.78 Å)", "I2": "4 Ra (2 at 3.57, 1 at 3.60 and 1 at 3.70 Å)"}, "lowest_mixture_of_other_formulas": [{"formula": "RaI2", "space_group": "Pnma", "share_of_atoms": 0.667, "formation_energy_eV_per_atom": -2.064, "structure_is_by_analogy": true}, {"formula": "RaIr", "space_group": "R-3m", "share_of_atoms": 0.178, "formation_energy_eV_per_atom": -0.134, "structure_is_by_analogy": true}, {"formula": "Ra6Ir", "space_group": "Pnma", "share_of_atoms": 0.156, "formation_energy_eV_per_atom": -0.092, "structure_is_by_analogy": true}], "energy_above_that_mixture_meV_per_atom": 53}, "structure": {"cell": {"a": 17.386, "b": 4.793, "c": 11.764, "beta": 119.91}, "sites": [["Ra", "4i", 0.1702, 0, 0.2631], ["Ra", "4i", 0.4238, 0, 0.1036], ["Ir", "2a", 0, 0, 0], ["I", "4i", 0.2061, 0, 0.808], ["I", "4i", 0.3887, 0, 0.5683]], "relaxed_in": "r²SCAN+rVV10", "before_relaxation": {"source": "a guess, made by putting other elements into another crystal's structure, with its cell estimated from like compounds, by learned potentials and a fit to DFT's volumes", "space_group": "C2/m", "cell": {"a": 16.873, "b": 4.913, "c": 12.225, "beta": 120.61}, "sites": [["Ra", "4i", 0.1762, 0, 0.2684], ["Ra", "4i", 0.4175, 0, 0.0807], ["Ir", "2a", 0, 0, 0], ["I", "4i", 0.191, 0, 0.7913], ["I", "4i", 0.3943, 0, 0.5852]]}}, "notes_on_the_results": {"notes": ["DFT reaches this structure both by itself and after a learned potential has taken the relaxation's first steps. No distortion of lower symmetry was looked for, except any that an order of spins or orbitals brings, so the crystal may be unstable against one.", "Through its 5 I, Ra1 shares edges with 5 Ra, and corners with 7 Ra (Ra–I–Ra 76 to 177°). Through its 4 I, Ra2 shares edges with 3 Ra, and corners with 9 Ra (Ra–I–Ra 76 to 177°). That count leaves out Ir.", "No lower state came from starting with parallel or opposed spins. The relaxation ended with a net 0.08 μB in its cell of 9 atoms, which counts as only a trace, so the final run had no spin."]}, "run_times": {"relaxation_and_ground_state": ["The learned potential PET-MAD, first guess at the structure, which DFT may not use (9 atoms): 11 s on 4 vCPUs (AMD EPYC).", "Our DFT code, r²SCAN+rVV10 single point, 3 runs (9 atoms): from 36 s (96 k-points, light settings) to 73 s (30 k-points, spin-polarised) on 4 vCPUs (AMD EPYC), summing to 2.9 min.", "Our DFT code, r²SCAN+rVV10 single point, 5 runs (spin-polarised, light settings): from 30 s (9 atoms, 96 k-points) to 77 s (18 atoms, 48 k-points) on 16 vCPUs, summing to 4.8 min.", "Our DFT code, r²SCAN+rVV10 relaxation, 6 runs (9 atoms): from 90 s (36 k-points, spin-polarised, 7 steps) to 14 min (108 k-points, spin-polarised, 19 steps) on 16 vCPUs, summing to 34 min.", "Our DFT code, r²SCAN+rVV10 single point with band energies (9 atoms, 108 k-points, bands at 168 k-points): 30 s on 16 vCPUs (AMD EPYC).", "Our DFT code, r²SCAN+rVV10 single point with density of states (9 atoms, 54 k-points, 432-point k-mesh for the density of states): 2.1 min on 16 vCPUs (Intel Xeon).", "Our DFT code, r²SCAN+rVV10+SOC single point with density of states (9 atoms, 54 k-points, 432-point k-mesh for the density of states): 4.3 min on 16 vCPUs (AMD EPYC).", "Together these used 12 vCPU-hours."]}}